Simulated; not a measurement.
{"formula": "LaYFe2Si4", "space_group": "Pm", "property": "magnetic ground state among collinear orders", "method": {"name": "r²SCAN", "program": "dft", "known_error": "On metals of V to Ni other than oxides and halides in our tests, it told rightly whether a magnet has a net moment or is an antiferromagnet in 82 of 96, made strong magnets' net moments 14% too large on average, and gave moments to 13 of 22 that have no magnetic order. Its competing phases and elements may have used any of our builds. Put on one zero, their energies agreed within 0.13 meV per atom in nine of ten, but about one magnetic run in fifty ended in another state."}, "notes": ["The moments are spins alone, and a site's is that within a sphere whose radius is about 0.4 of its atom's shortest bond.", "A label such as Fe1 counts that element's sites, in the structure's order.", "r²SCAN puts the magnetic metals Cr, Fe and Co too low in energy beside many of their compounds, so one that has been made can seem unstable, most of all where that element is among its competing phases.", "Plain r²SCAN's moments in the antiferromagnetic metals that we tested were about right where the measured ones are large, but 1 to 2 μB too high where those are about 2 μB or less. Plain r²SCAN also gives moments, small or large, to many metals that have no magnetic order."], "caution": "Some of these results are doubtful; see the notes after them.", "structure": {"cell": {"a": 4.348, "b": 4.032, "c": 8.179, "beta": 103.8}, "sites": [["La", "1a", 0, 0, 0], ["Y", "1b", 0.2153, 0.5, 0.4158], ["Fe", "1a", 0.7187, 0, 0.5887], ["Fe", "1b", 0.4843, 0.5, 0.8169], ["Si", "1a", 0.2789, 0, 0.6953], ["Si", "1a", 0.6506, 0, 0.3046], ["Si", "1b", 0.566, 0.5, 0.1175], ["Si", "1b", 0.9221, 0.5, 0.7032]], "relaxed_in": "r²SCAN", "starting_structure": "a calculated one from the Open Quantum Materials Database"}, "values": {"magnetic_order": "antiferromagnetic", "kind_of_order_is_decided_in_this_method": true, "net_moment_μB_per_formula_unit": 0.0, "site_moments_μB": {"Fe1": [1.42, -1.42], "Fe2": [1.62, -1.62], "Si4": [0.03, -0.03]}, "list_of_orders": [{"order": "the ground state's order (spins opposed in half of the Fe1–Fe2 pairs at 3.08 Å, half at 3.96 Å, none of the Fe1–Fe1 pairs at 4.35 Å and half of the Fe1–Fe2 pairs at 6.48 Å)", "energy_meV_per_magnetic_atom": -17.4}, {"order": "spins opposed in half of the Fe1–Fe2 pairs at 3.08 Å, half at 3.96 Å, all of the Fe1–Fe1 pairs at 4.35 Å and half of the Fe1–Fe2 pairs at 6.48 Å", "energy_meV_per_magnetic_atom": -10.4}, {"order": "spins opposed in all of the Fe1–Fe2 pairs at 3.08 Å, all at 3.96 Å, none of the Fe1–Fe1 pairs at 4.35 Å and half of the Fe1–Fe2 pairs at 6.48 Å", "energy_meV_per_magnetic_atom": -1.8}, {"order": "spins opposed in all of the Fe1–Fe2 pairs at 3.08 Å, all at 3.96 Å, none of the Fe1–Fe1 pairs at 4.35 Å and all of the Fe1–Fe2 pairs at 6.48 Å", "energy_meV_per_magnetic_atom": 0}]}, "ground_state": {"method": "r²SCAN", "program": "dft", "energy_above_hull_meV_per_atom": 37}, "notes_on_the_results": {"notes": ["By their coarse meshes of k-points, the list's energies can be several meV off.", "Spins are opposed in half of the Fe1–Fe2 pairs at 3.08 Å and in half at 3.96 Å. The spins form alternating (012) layers, 2.8 Å apart.", "This is the lowest state found from 26 collinear starts. The list's distances and energies, per Fe, are from rougher runs with fewer k-points, on one structure close to the final one. With the two compared states relaxed and with the full k-points, this state lies 127 meV per Fe below parallel spins. The list leaves out further states, from +3.1 up.", "In its magnetic order, a distortion strains the crystal by up to 0.3% and shifts atoms by up to 0.04 Å, which is averaged out in the structure that is given."]}}